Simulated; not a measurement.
{"formula": "Sc2Rh4ZnAl", "space_group": "P4/mmm", "property": "relaxed structure and formation energy", "method": {"name": "r²SCAN", "program": "dft", "known_error": "On alloys and other crystals with few anions or none in our tests, it missed measured formation enthalpies by 0.05 eV per atom and volumes by 1.5% on average. Its competing phases and elements may have used one too. Put on one zero, their energies agreed within 0.13 meV per atom in nine of ten, but about one magnetic run in fifty ended in another state."}, "notes": ["A learned potential took the relaxation's first steps, and DFT finished it. No distortion of lower symmetry was looked for, except any that an order of spins or orbitals brings, so the crystal may be unstable against one.", "The hull is built from a list of measured and predicted phases of these elements, in the same method. Most of those were relaxed by a learned potential and then loosely by DFT, which in a few left the potential's cell as it was.", "In our tests the cohesive energies of 22 transition metals missed by 0.4 eV per atom on average, and a compound carries its elements' errors in proportion.", "The states at the Fermi level are averaged over about 0.1 eV.", "A label such as Sc1 counts that element's sites, in the structure's order.", "Our list of phases has no other structure of this formula, so none was compared."], "structure": {"cell": {"a": 4.368, "c": 6.197}, "sites": [["Sc", "1a", 0, 0, 0], ["Sc", "1d", 0.5, 0.5, 0.5], ["Rh", "4i", 0, 0.5, 0.2459], ["Zn", "1b", 0, 0, 0.5], ["Al", "1c", 0.5, 0.5, 0]], "relaxed_in": "r²SCAN", "before_relaxation": {"source": "a calculated one from the Open Quantum Materials Database", "space_group": "P4/mmm", "cell": {"a": 4.402, "c": 6.262}, "sites": [["Sc", "1a", 0, 0, 0], ["Sc", "1d", 0.5, 0.5, 0.5], ["Rh", "4i", 0, 0.5, 0.2455], ["Zn", "1b", 0, 0, 0.5], ["Al", "1c", 0.5, 0.5, 0]]}}, "values": {"formation_energy_eV_per_atom": -1.003, "energy_above_hull_meV_per_atom": 0, "cohesive_energy_eV_per_atom": 5.36, "band_gap_eV": 0.0, "states_at_fermi_level_per_eV_per_atom": 0.32, "unenhanced_sommerfeld_coefficient_mJ_per_K2_per_mol_of_atoms": 0.76, "density_g_per_cm3": 8.34, "volume_Å3_per_atom": 14.78, "magnetic_order": "none", "dimensions_of_bonding": 3, "is_polar": false, "nearest_neighbours_Å": {"Rh–Al": 2.66, "Sc–Rh": 2.66, "Rh–Zn": 2.69}, "neighbours": {"Sc1": "8 Rh at 2.66 Å, 4 Al at 3.09 Å and 2 Zn at 3.10 Å", "Sc2": "8 Rh at 2.69 Å, 4 Zn at 3.09 Å and 2 Al at 3.10 Å", "Rh": "4 Sc (2 at 2.66 and 2 at 2.69 Å), 2 Al at 2.66 Å, 2 Zn at 2.69 Å and 6 Rh (1 at 3.05, 4 at 3.09 and 1 at 3.15 Å)", "Zn": "8 Rh at 2.69 Å and 6 Sc (4 at 3.09 and 2 at 3.10 Å)", "Al": "8 Rh at 2.66 Å and 6 Sc (4 at 3.09 and 2 at 3.10 Å)"}, "lowest_mixture_of_other_formulas": [{"formula": "Sc2Rh3Zn", "space_group": "P-3m1", "share_of_atoms": 0.562, "formation_energy_eV_per_atom": -0.936, "structure_is_from": "Alexandria"}, {"formula": "ScRh2Al", "space_group": "Fm-3m", "share_of_atoms": 0.25, "formation_energy_eV_per_atom": -1.161, "structure_is_from": "the Materials Project"}, {"formula": "Rh3ZnAl2", "space_group": "P4/mmm", "share_of_atoms": 0.188, "formation_energy_eV_per_atom": -0.984, "structure_is_from": "OQMD"}], "energy_above_that_mixture_meV_per_atom": -1}, "notes_on_the_results": {"notes": ["The formation energy is relative to hcp Sc (ferromagnetic in r²SCAN, unlike the real metal; the moments lower it by about 40 meV per atom), fcc Rh, hcp Zn and fcc Al.", "The relaxed crystal is itself among the listed phases, one from OQMD.", "No lower state came from starting with parallel spins."]}, "run_times": {"relaxation_and_ground_state": ["The learned potential PET-MAD, first guess at the structure, which DFT may not use (8 atoms): 16 s on 4 vCPUs (AMD EPYC).", "r²SCAN single point, 5 runs (8 atoms): from 9 s (256 k-points, light settings) to 15 s (720 k-points) on 4 vCPUs (AMD EPYC), summing to 59 s.", "r²SCAN relaxation (8 atoms, 288 k-points, 5 steps): 11 s on 4 vCPUs (AMD EPYC).", "r²SCAN single point with band energies (8 atoms, 392 k-points, bands at 186 k-points): 22 s on 4 vCPUs (AMD EPYC).", "Together these used 7.2 vCPU-minutes."]}}